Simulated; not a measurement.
{"formula": "PdSe", "space_group": "P4_2/m", "property": "electron–phonon coupling and superconductivity", "method": {"name": "An attempt at harmonic phonons and their coupling to the electrons by linear response in r²SCAN, without spin–orbit coupling, and then at the isotropic Eliashberg equations, with an assumed μ* of 0.13, the conventional value (arXiv:cond-mat/9604124), which we take at the phonons' root mean square energy", "program": "dft"}, "notes": ["The DFT code relaxed the crystal again in r²SCAN, where its volume is the same. Linear response gave its harmonic phonons and their coupling to the electrons, on a mesh that stands for a supercell 12 Å wide. The electrons' smearing of 0.4 eV, with which the phonons were calculated, can hide a weak charge-density wave. For the sums over the Fermi surface, the phonons and their coupling were interpolated onto a much denser mesh."], "caution": "Some of these results are doubtful; see the notes after them.", "values": {"electron_phonon_coupling_lambda": null, "superconducting_temperature_K": null}, "structure": {"cell": {"a": 6.789, "c": 6.96}, "sites": [["Pd", "2c", 0, 0.5, 0], ["Pd", "2e", 0, 0, 0.25], ["Pd", "4j", 0.4683, 0.2599, 0], ["Se", "8k", 0.1935, 0.3077, 0.229]], "relaxed_in": "r²SCAN", "starting_structure": "a calculated one from the Materials Project"}, "ground_state": {"method": "r²SCAN", "program": "dft", "energy_above_hull_meV_per_atom": 0, "magnetic_order": "none"}, "notes_on_the_results": {"notes": ["No value is given. It is a semimetal or a poor metal, with a plasma energy of 0.5 eV in r²SCAN, whose few carriers depend too much on the functional and the mesh.", "The run's numbers follow all the same. They may be far off.", "Coupling: λ = 0.06, with 0.06 states per eV per atom at r²SCAN's Fermi level. The phonons that couple have a logarithmic mean of 13.1 meV and a root mean square of 17.5 meV, so λ⟨ω²⟩ = 19 meV². That product goes inversely as the mass of the atoms that move, so it weighs light atoms most, and compares the strength of scattering only between crystals of like masses. The highest phonon is 32.2 meV.", "Phonons under 13.1 meV give half of λ. By wavevector, the 3% of the zone that couples most strongly gives half. The three lowest of the 48 branches give 9%. By the atoms that move, Pd gives 0.04 and Se gives 0.03.", "Transition: the isotropic Eliashberg equations give none down to 0.1 K with an assumed repulsion of μ* = 0.13, or even 0.10.", "The coupling makes the electrons 1 + λ = 1.06 times as heavy, and with that their heat capacity over the temperature is γ = 0.28 mJ/(mol K²) per formula unit. The bands alone give a plasma energy of E = 0.5 eV and a Fermi speed of v = 0.17 × 10⁶ m/s, in the mean over directions. With no isotropic transition, no gap, penetration depth or coherence length is given.", "With an eighth of the points on the mesh for the Fermi surface, λ comes out 58% lower. The density of states on the mesh for the Fermi surface is 13% above the converged one, so λ is probably about as much too high. The figure that is given for the states at the Fermi level is the converged one, and not the mesh's. The phonons' own mesh wasn't refined. At q = (0, 0, 0.5), q = (0.5, 0, 0) and q = (0.5, 0.5, 0.5) in the reciprocal axes of the cell that is given, where a distortion would double the primitive cell, the phonons are merely interpolated, so an instability there could be missed.", "The remaining notes are on the crystal's structure and ground state.", "The ground state's bands, in r²SCAN, touch or overlap only slightly, and that functional can close a real gap."], "on_the_method": {"known_error": "In our tests on 39 superconductors it gave 0.3 to 5.5 times the measured transition temperature, and typically 1.3 times, on 20 its λ was typically 1.5 times the value inferred from experiment, and a few metals that hardly superconduct, or don't, got transitions of up to 12 K. Those runs had passed the checks that this one failed."}}, "run_times": {"this_property": ["r²SCAN single point (16 atoms, 36 k-points): 12 s on 4 vCPUs (AMD EPYC).", "r²SCAN single point (16 atoms, 250 k-points): 13 s on 16 vCPUs (AMD EPYC).", "r²SCAN relaxation (16 atoms, 128 k-points, 2 steps): 14 s on 16 vCPUs (AMD EPYC).", "r²SCAN DFPT electron–phonon coupling with its ground state, Boltzmann resistivity and Eliashberg equations (16 atoms, 108 k-points, 4-point q-mesh, 2,048-point fine k- and q-mesh): 78 min on 60 vCPUs (AMD EPYC).", "Together these used 78 vCPU-hours."]}}